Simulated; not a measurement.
{"formula": "TiRuIrAl", "space_group": "F-43m", "property": "electronic permittivity and Born charges", "method": {"name": "HSE06 perturbation theory, with the ions held, on the structure from r²SCAN", "program": "dft", "known_error": "In our tests of HSE06 on 19 crystals without moments, the electronic permittivity was typically 2% from the measured one, and at worst 35% too low."}, "notes": ["The indices and the reflectance, at normal incidence, hold well below the gap and above the vibrations, and the polarisability is by Clausius and Mossotti's relation.", "The structure's stability wasn't tested in HSE06.", "The values leave out spin–orbit coupling.", "The remaining notes are on the crystal's structure and ground state.", "In an intermetallic compound, boride, carbide or silicide of a transition metal, the gap in r²SCAN can be too wide as well as too narrow."], "caution": "Some of these results are doubtful; see the notes after them.", "values": {"electronic_permittivity": 24.2, "refractive_index": 4.92, "principal_refractive_indices": [4.922, 4.922, 4.922], "birefringence": 0.0, "reflectance_below_the_gap": 0.439, "electronic_polarisability_Å3_per_formula_unit": 11.8, "electronic_permittivity_tensor": [[24.2, 0, 0], [0, 24.2, 0], [0, 0, 24.2]], "born_charges_e": [{"site": "Ti", "mean": 5.69}, {"site": "Ru", "mean": -4.34}, {"site": "Ir", "mean": -4.53}, {"site": "Al", "mean": 3.18}]}, "structure": {"cell": {"a": 6.061}, "sites": [["Ti", "4a", 0, 0, 0], ["Ru", "4c", 0.25, 0.25, 0.25], ["Ir", "4d", 0.75, 0.75, 0.75], ["Al", "4b", 0.5, 0.5, 0.5]], "relaxed_in": "r²SCAN", "starting_structure": "a calculated one from the Open Quantum Materials Database"}, "ground_state": {"method": "r²SCAN", "program": "dft", "energy_above_hull_meV_per_atom": 0, "magnetic_order": "none"}, "notes_on_the_results": {"notes": ["Where the gap without exact exchange is narrow or closed, as it is here, HSE06's electronic permittivity can be far off."]}, "run_times": {"this_property": ["HSE06 single point (4 atoms, 5×5×5 k-mesh): 7 s on 16 vCPUs (AMD EPYC).", "HSE06 DFPT permittivity and Born charges with their ground state (4 atoms, 5×5×5 k-mesh, 8×8×8 non-uniform k-mesh for the field's response in a reduced basis, 3×3×3 k-mesh for the exact exchange in that response): 1.7 min on 16 vCPUs (AMD EPYC).", "Together these used 30 vCPU-minutes."]}}